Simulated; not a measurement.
{"formula": "MnNiAs2", "space_group": "Pmn2_1", "property": "magnetic ground state among collinear orders", "method": {"name": "r²SCAN", "program": "dft", "known_error": "On metals of V to Ni other than oxides and halides in our tests, it told rightly whether a magnet has a net moment or is an antiferromagnet in 82 of 96, made strong magnets' net moments 14% too large on average, and gave moments to 13 of 22 that have no magnetic order. Its competing phases and elements may have used any of our builds. Put on one zero, their energies agreed within 0.13 meV per atom in nine of ten, but about one magnetic run in fifty ended in another state."}, "notes": ["The moments are spins alone, and a site's is that within a sphere whose radius is about 0.4 of its atom's shortest bond.", "A label such as As1 counts that element's sites, in the structure's order.", "Plain r²SCAN's moments in the antiferromagnetic metals that we tested were about right where the measured ones are large, but 1 to 2 μB too high where those are about 2 μB or less. Plain r²SCAN also gives moments, small or large, to many metals that have no magnetic order."], "caution": "Some of these results are doubtful; see the notes after them.", "values": {"magnetic_order": "antiferromagnetic", "kind_of_order_is_decided_in_this_method": true, "net_moment_μB_per_formula_unit": 0.0, "site_moments_μB": {"Mn": [3.39, -3.39, 3.31, -3.31], "Ni": [0.07, -0.07, 0.0], "As1": [0.11, -0.11, 0.03, -0.03], "As2": [0.1, -0.1, 0.02, -0.02]}, "list_of_orders": [{"order": "the ground state's order (spins opposed in none of the Mn–Mn pairs at 3.68 Å, half at 4.55 Å and all at 6.43 Å)", "energy_meV_per_magnetic_atom": -7.4}, {"order": "parallel spins", "energy_meV_per_magnetic_atom": 0}, {"order": "spins opposed in half of the Mn–Mn pairs at 3.68 Å, 1/4 at 4.55 Å and 1/3 at 6.43 Å", "energy_meV_per_magnetic_atom": 4.7}, {"order": "spins opposed in all of the Mn–Mn pairs at 3.68 Å, half at 4.55 Å and all at 6.43 Å", "energy_meV_per_magnetic_atom": 4.9}]}, "structure": {"cell": {"a": 3.682, "b": 5.261, "c": 6.387}, "sites": [["Mn", "2a", 0, 0.2466, 0], ["Ni", "2a", 0, 0.7485, 0.022], ["As", "2a", 0, 0.0353, 0.3494], ["As", "2a", 0, 0.49, 0.6709]], "relaxed_in": "r²SCAN", "starting_structure": "a calculated one from the Open Quantum Materials Database"}, "ground_state": {"method": "r²SCAN", "program": "dft", "energy_above_hull_meV_per_atom": 57}, "notes_on_the_results": {"notes": ["By their coarse meshes of k-points, the list's energies can be several meV off.", "The crystal's relaxation moved far from the starting structure.", "Spins are parallel out to 3.68 Å, and opposed in half of the Mn–Mn pairs at 4.51 Å and in half at 4.55 Å. The spins form alternating (011) layers, 4.1 Å apart.", "This is the lowest state found from 16 collinear starts. The list's distances and energies, per Mn, are from rougher runs with fewer k-points, on the structure relaxed from parallel spins. With the two compared states relaxed and with the full k-points, this state lies 11.0 meV per Mn below parallel spins. The list leaves out further states, from +8.2 up.", "By our own fit to the orders' energies, the couplings compete. So a non-collinear order, which this search leaves out, is likely to be lower.", "In its magnetic order, a distortion shifts atoms by up to 0.01 Å, which is averaged out in the structure that is given."]}}